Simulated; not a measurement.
{"property": "core-level binding energies and their shifts (XPS)", "surface": "bare β-Ga₂O₃(010)", "species": "AcOH (acetic acid), adsorbed whole. 1 of its O is bonded to 2 Ga of the surface; 1 of its C is bonded to 1 O of the surface. It donates 1 hydrogen bond. Within the slab 2 Ga–O bonds opened and 2 Ga–O bonds formed.", "structure_from": "r²SCAN+rVV10 in our DFT code relaxed it, after a search with a learned potential. It's the lowest structure found in which the adsorbate stays whole, but the search also met a lower product of a reaction. In that functional it lies at -2.15 eV from the clean slab and the free adsorbate.", "series": ["Core levels after adsorption of AcOH on bare oxides, changing the oxide", "Core levels after adsorption of AcOH on β-Ga₂O₃(010), changing how the surface is ended"], "slab": "The slab was cut from the bulk crystal, with 6 planes, of which the lowest 2 are held. Its back is bare and relaxed. Here its cell has 48 Ga, 74 O, 2 C and 4 H in all, on 1.37 nm², which makes 0.73 of the added species per nm². The clean face is metastable, as a rearranged form of a slab of 120 atoms lies about 1.2 eV lower in r²SCAN+rVV10.", "definition": "A binding energy is the energy that takes one electron out of that atom's core shell, with the other electrons relaxed and the nuclei held, as in the main line of an X-ray photoelectron spectrum (XPS). It counts from the clean face's vacuum level, with the substrate's own lines held where they are on the clean face, as spectra are aligned in practice. A measured spectrum counts from the sample's Fermi level, and so lies several eV lower, so it's the distances between the lines here, the substrate's included, that compare with one. A shift is this line less the other, so that a positive one is a higher binding energy. Its initial-state part is the change in the depth of the shell's Kohn–Sham level without a hole, and its final-state part is the rest, which is negative where the hole is better screened. Satellites, multiplets and vibrations are left out.", "method": "Plane-wave PAW DFT in VASP 6.6.1, in r²SCAN, HSE06 and PBEsol, all on that one structure, with a cutoff of 450 eV, real-space projectors, Gaussian smearing of 0.05 eV, the Γ point, and the Coulomb kernel cut off across the vacuum. The PAW files are Ga_d, O, C and H. Each energy is the difference of two self-consistent total energies, with and without the hole (ΔSCF). The hole is spherical and has no spin, and the rest of the core is frozen. The runs have no spin. The electron leaves the slab. Our own classical correction turns the thin slab, with a hole in every cell, into a thick solid with one hole. It treats the hole as a charge in a layered dielectric (after Komsa and Pasquarello, Phys. Rev. Lett. 110, 095505, 2013), whose permittivity is the slab's own answer to a field in r²SCAN. With a hole the bands' fillings are held, with few or no empty bands, so VASP's warnings of too few bands and of their order are expected. The energy is minimised until a step gains under 3 meV, or for at most 16 steps (twice, if those still gain over 30), in PBEsol from the ground state's orbitals, and then in each other functional from the last one's. That aims at the state which grows out of the ground state, though where the hole pulls an empty level down, electrons can drift into it. Charges are Bader's, from critic2, and count the hole's own. They're only a rough guide to a shift, since a hole makes its atom's basin swell, and the border between two atoms of one element moves easily. So a species' gain of Bader electrons overstates what the hole draws from the slab, most of all where its atom is bonded to the surface. A bond here is a distance within about 0.4 Å of the sum of two covalent radii.", "scale": "The calculation gives only differences, so each functional is made to match one measured line of each element, which no shift depends on: O 1s at 539.9 eV in H2O gas (as given by Ozaki et al., 2016); C 1s at 290.84 eV in CH4 gas (as given by Wang and Chong, 2025); Ga 2p3/2 at 1116.4 eV from the Fermi level in gallium (as given by the X-Ray Data Booklet), with HSE06 made to match r²SCAN on GaMe3 gas instead. ", "known_errors": "Our lab check was on OH, water and small molecules on oxides, half of them on TiO₂. r²SCAN missed 14 measured shifts between two lines of one element in one sample by 0.30 eV on average, or 11% of their mean size (HSE06 by 0.31 eV and PBEsol by 0.29 eV), and by 1.1 at most, and had the right sign in 14 of the 14 of 0.2 eV or more. It missed 4 distances between lines of unlike elements by 0.34 eV on average, or 0.16% (HSE06 by 0.26 eV and PBEsol by 0.53 eV), and by 0.5 at most. That met our own marks. It had no case like this one, with such a species on this sort of substrate, so these values' errors may be larger. The scale of Ga is set in a metallic crystal, and carries over to other materials less well. On such scales r²SCAN's binding energies of gases were off from measurements by -0.1 to +0.1 eV for Sn, -1.2 to -0.3 eV for Ti, -1.1 to -0.3 eV for Cr, +0.3 to +0.4 eV for Fe and +0.2 to +0.9 eV for Co (at most 0.3%), and no other element was tested. A distance between such a line and another element's has that error too, and shifts between like compounds should be surer. On the molecules by which we chose the PAW files, r²SCAN's shifts differed on average from those of all-electron PySCF, whose whole core relaxes, by 0.03 eV for O (2%; 8 molecules; 0.05 eV in the final-state part alone), 0.05 eV for C (1%; 10 molecules; 0.03 eV in the final-state part alone) and 0.04 eV for Ga (2%; 4 molecules; 0.29 eV in the final-state part alone). In tests on a few insulators and semiconductors, a line moved by 0.03 eV on average and 0.16 at most with the holes twice as far apart, at the same coverage (21 holes, in PBEsol); by 0.03 eV on average and 0.10 at most with a thicker slab (9 holes, in PBEsol); by 0.01 eV on average and 0.08 at most with a finer k-mesh (15 holes, in PBEsol); by 0.03 eV on average and 0.13 at most with a cutoff of 600 eV and exact projectors (9 holes, in r²SCAN). Between our thin slabs of one compound, the distance of the substrate's own lines from each other varies by up to about 0.4 eV (0.7 in SrTiO₃). No shift of a surface species from a free molecule was checked against measurements, and such a one also has the error of the face's vacuum level. The lines are for this coverage, and include the field of the species in the other cells. In three PBEsol tests outside metals, a quarter of the coverage moved a line by 0.14 to 0.37 eV, or 14 to 27% of the species' change to the vacuum level. A line also depends on its structure: bonds 0.02 Å shorter moved one molecule's Hf 4f by 0.22 eV.", "not_calculated": "The lines of 1 further sort of atom in or beside the species.", "substrate": {"about": "Its own lines are of a hole on one atom near the clean slab's middle, which is only 4 Å under its outermost atoms, moved by their initial-state shifts to the mean of that element's atoms there.", "binding_energy_eV": {"Ga 2p3/2": {"r²SCAN": 1123.11, "HSE06": 1123.21, "PBEsol": 1122.89}, "O 1s": {"r²SCAN": 536.34, "HSE06": 536.29, "PBEsol": 536.42}}, "standard_deviation_of_those_atoms'_levels_in_r²SCAN_eV": {"Ga": 0.11, "O": 0.21}, "electronic_permittivity_in_the_slab's_middle_in_r²SCAN": 3.9, "change_of_the_vacuum_level_from_the_clean_face's_in_r²SCAN_eV": -0.1}, "lines": [{"line": "O 1s", "atom": "O1", "which_is": "O in AcOH, bonded to C, and to 2 Ga of the surface", "atoms_like_it_with_itself": 1, "bond_lengths_ang": {"C": [1.42], "surface Ga": [1.86, 2.27]}, "height_over_the_clean_face's_outermost_heavy_atom_ang": 0.1, "binding_energy_eV": {"r²SCAN": 537.32, "HSE06": 537.28, "PBEsol": 537.4}, "shifts": [{"from": "the substrate's own line", "eV": {"r²SCAN": 0.98, "HSE06": 0.99, "PBEsol": 0.97}, "initial-state_part_in_r²SCAN_eV": 0.67, "final-state_part_in_r²SCAN_eV": 0.31}, {"from": "free AcOH's O bonded to C", "eV": {"HSE06": -0.91, "PBEsol": -0.86}, "initial-state_part_in_r²SCAN_eV": 1.44, "final-state_part_in_r²SCAN_eV": -2.31}], "in_r²SCAN": {"bader_charge_without_and_with_the_hole_e": [-1.23, -0.74], "species'_gain_of_bader_electrons_with_the_hole": 0.38, "correction_for_the_hole's_images_already_included_eV": 2.24}}, {"line": "C 1s", "atom": "C2", "which_is": "C in AcOH, bonded to 2 O and C, and to O of the surface", "atoms_like_it_with_itself": 1, "bond_lengths_ang": {"O": [1.35, 1.42], "C": [1.51], "surface O": [1.47]}, "height_over_the_clean_face's_outermost_heavy_atom_ang": 1.3, "binding_energy_eV": {"r²SCAN": 294.73, "HSE06": 294.88, "PBEsol": 294.66}, "shifts": [{"from": "free AcOH's C bonded to 2 O and C", "eV": {"r²SCAN": -0.53, "HSE06": -0.6, "PBEsol": -0.51}, "initial-state_part_in_r²SCAN_eV": 1.53, "final-state_part_in_r²SCAN_eV": -2.06}], "in_r²SCAN": {"bader_charge_without_and_with_the_hole_e": [1.55, 0.41], "species'_gain_of_bader_electrons_with_the_hole": 0.66, "correction_for_the_hole's_images_already_included_eV": 2.36}}, {"line": "O 1s", "atom": "O3", "which_is": "O in AcOH, bonded to H and C", "atoms_like_it_with_itself": 1, "bond_lengths_ang": {"H": [1.01], "C": [1.35]}, "hydrogen_bonds": ["donated to O, 1.50 Å from the H"], "height_over_the_clean_face's_outermost_heavy_atom_ang": 1.9, "binding_energy_eV": {"r²SCAN": 537.51, "HSE06": 537.48, "PBEsol": 537.53}, "shifts": [{"from": "the substrate's own line", "eV": {"r²SCAN": 1.17, "HSE06": 1.19, "PBEsol": 1.11}, "initial-state_part_in_r²SCAN_eV": -0.09, "final-state_part_in_r²SCAN_eV": 1.26}, {"from": "free AcOH's O bonded to H and C", "eV": {"r²SCAN": -2.62, "HSE06": -2.66, "PBEsol": -2.61}, "initial-state_part_in_r²SCAN_eV": -0.93, "final-state_part_in_r²SCAN_eV": -1.69}], "in_r²SCAN": {"bader_charge_without_and_with_the_hole_e": [-1.27, -0.73], "species'_gain_of_bader_electrons_with_the_hole": 0.3, "correction_for_the_hole's_images_already_included_eV": 2.39}}, {"line": "C 1s", "atom": "C4", "which_is": "C in AcOH, bonded to 3 H and C", "atoms_like_it_with_itself": 1, "bond_lengths_ang": {"H": [1.09, 1.09, 1.09], "C": [1.51]}, "height_over_the_clean_face's_outermost_heavy_atom_ang": 2.3, "binding_energy_eV": {"r²SCAN": 290.24, "HSE06": 290.25, "PBEsol": 290.22}, "shifts": [{"from": "free AcOH's C bonded to 3 H and C", "eV": {"r²SCAN": -1.34, "HSE06": -1.36, "PBEsol": -1.34}, "initial-state_part_in_r²SCAN_eV": 0.02, "final-state_part_in_r²SCAN_eV": -1.36}], "in_r²SCAN": {"bader_charge_without_and_with_the_hole_e": [-0.01, -1.14], "species'_gain_of_bader_electrons_with_the_hole": 0.23, "correction_for_the_hole's_images_already_included_eV": 2.54}}, {"line": "Ga 2p3/2", "atom": "Ga5", "which_is": "surface Ga bonded to 5 O, and to O of the species", "atoms_like_it_with_itself": 1, "bond_lengths_ang": {"O": [1.89, 1.9, 1.94, 1.97, 2.13], "species O": [2.27]}, "height_over_the_clean_face's_outermost_heavy_atom_ang": -1.6, "binding_energy_eV": {"r²SCAN": 1123.15, "HSE06": 1123.26, "PBEsol": 1122.93}, "shifts": [{"from": "the substrate's own line", "eV": {"r²SCAN": 0.04, "HSE06": 0.05, "PBEsol": 0.03}, "initial-state_part_in_r²SCAN_eV": -0.03, "final-state_part_in_r²SCAN_eV": 0.07}], "in_r²SCAN": {"bader_charge_without_and_with_the_hole_e": [1.98, 2.37], "correction_for_the_hole's_images_already_included_eV": 2.08}}, {"line": "O 1s", "atom": "O6", "which_is": "surface O bonded to 2 Ga, and to C of the species", "atoms_like_it_with_itself": 1, "bond_lengths_ang": {"Ga": [1.91, 1.99], "species C": [1.47]}, "height_over_the_clean_face's_outermost_heavy_atom_ang": 0.9, "binding_energy_eV": {"r²SCAN": 537.58, "HSE06": 537.58, "PBEsol": 537.68}, "shifts": [{"from": "the substrate's own line", "eV": {"r²SCAN": 1.24, "HSE06": 1.29, "PBEsol": 1.26}, "initial-state_part_in_r²SCAN_eV": 1.02, "final-state_part_in_r²SCAN_eV": 0.22}], "in_r²SCAN": {"bader_charge_without_and_with_the_hole_e": [-1.16, -0.71], "correction_for_the_hole's_images_already_included_eV": 2.28}}, {"line": "Ga 2p3/2", "atom": "Ga7", "which_is": "surface Ga bonded to 3 O, and to O of the species", "atoms_like_it_with_itself": 1, "bond_lengths_ang": {"O": [1.78, 1.87, 1.94], "species O": [1.86]}, "height_over_the_clean_face's_outermost_heavy_atom_ang": -0.4, "binding_energy_eV": {"r²SCAN": 1123.34, "HSE06": 1123.45, "PBEsol": 1123.15}, "shifts": [{"from": "the substrate's own line", "eV": {"r²SCAN": 0.23, "HSE06": 0.23, "PBEsol": 0.26}, "initial-state_part_in_r²SCAN_eV": 0.22, "final-state_part_in_r²SCAN_eV": 0.01}], "in_r²SCAN": {"bader_charge_without_and_with_the_hole_e": [1.88, 2.25], "correction_for_the_hole's_images_already_included_eV": 2.13}}, {"line": "Ga 2p3/2", "atom": "Ga8", "which_is": "surface Ga bonded to 4 O", "atoms_like_it_with_itself": 2, "bond_lengths_ang": {"O": [1.76, 1.85, 1.91, 1.94]}, "height_over_the_clean_face's_outermost_heavy_atom_ang": 0.0, "binding_energy_eV": {"r²SCAN": 1123.13, "HSE06": 1123.22, "PBEsol": 1122.95}, "shifts": [{"from": "the substrate's own line", "eV": {"r²SCAN": 0.03, "HSE06": 0.01, "PBEsol": 0.05}, "initial-state_part_in_r²SCAN_eV": -0.02, "final-state_part_in_r²SCAN_eV": 0.05}], "in_r²SCAN": {"bader_charge_without_and_with_the_hole_e": [1.88, 2.26], "range_of_the_like_atoms'_initial-state_shifts_from_this_one_eV": [0.0, 0.08], "correction_for_the_hole's_images_already_included_eV": 2.18}}], "agreement_of_the_functionals": {"shifts_whose_sign_they_agree_on": 8, "shifts_whose_sign_they_disagree_on": 0, "other_shifts_within_0.1_eV_of_zero_in_one_or_more": 2, "their_mean_span": "0.05 eV, or 5% of the shifts' mean size"}, "clean_face's_top_atoms'_binding_energies_in_r²SCAN_eV": ["O bonded to 2 Ga, 0.0 Å deep: 535.48", "Ga bonded to 3 O, 0.4 Å deep: 1123.61", "O bonded to 3 Ga, 0.0 Å deep: 536.66", "Ga bonded to 4 O, 0.4 Å deep: 1123.31", "Ga bonded to 6 O, 1.5 Å deep: 1123.10", "O bonded to 4 Ga, 1.7 Å deep: 536.50", "Ga bonded to 4 O, 1.5 Å deep: 1122.93", "O bonded to 3 Ga, 1.7 Å deep: 536.18"], "structure": {"about": "In Å, with z along the outward normal. The atoms with lines are numbered, and the rest of the species and the slab's nearest atoms follow.", "cell_ang": [[11.595, 0.0, 0.0], [-2.913, 11.854, 0.0], [0.0, 0.0, 22.0]], "atoms": ["O1 0.00 0.00 0.00", "C2 -0.01 -0.76 1.21", "O3 -1.25 -0.87 1.74", "C4 0.98 -0.22 2.22", "Ga5 -1.45 -0.43 -1.70", "O6 0.40 -2.11 0.79", "Ga7 0.21 1.79 -0.47", "Ga8 2.07 -2.08 -0.12", "H 0.64 0.78 2.52", "H 1.98 -0.15 1.80", "H 0.97 -0.86 3.09", "H -1.91 -0.61 1.02", "O -2.65 -0.28 -0.24", "O 3.14 -0.68 -0.09", "O 0.18 3.52 -0.08", "O 1.47 -2.45 -1.83", "O 1.51 1.62 -1.81", "O -1.16 -2.30 -1.71", "O -2.64 -0.44 -3.23", "O -1.20 1.53 -1.78", "O 2.86 -3.86 -0.11", "Ga -0.94 -3.28 -0.11", "O 0.02 -0.26 -3.24", "O 0.31 -4.63 -0.27", "Ga 1.70 -4.33 -1.74", "Ga -4.24 -0.94 -0.51", "Ga 0.28 1.70 -3.34", "Ga 0.23 4.54 -1.56", "Ga -1.40 -0.46 -4.69", "Ga 4.25 -0.50 -1.54", "O 4.65 -2.45 -1.76", "Ga 4.60 -3.84 -0.56", "Ga 3.04 2.63 -1.58", "Ga 1.56 -1.31 -3.25", "O 0.14 3.61 -3.18", "Ga -2.75 2.60 -1.58"]}, "run_times": ["the ground state of a slab in VASP, in PBEsol and then r²SCAN and then HSE06, with its answer to a field (128 atoms): 2,444 s on 16 vCPUs (Intel Xeon).", "a core hole of a slab in VASP, in PBEsol and then r²SCAN and then HSE06, 8 runs (128 atoms): 1,603 to 2,387 s each on 16 vCPUs (AMD EPYC, Intel Xeon)."]}